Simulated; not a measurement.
{"formula": "V2Ru3Si", "space_group": "Cmmm", "property": "electric field gradients and quadrupole couplings", "method": {"name": "r²SCAN", "program": "dft", "known_error": "In our tests on 74 crystals, none a known magnet or with a U, 83 quadrupole couplings lay typically 10% from the measured ones, but small ones can be far off, and in four salts with nearly degenerate d orbitals Fe's Mössbauer splittings were mostly 1.6 to 3 times too large."}, "notes": ["The gradients are for atoms at rest. Vzz is the tensor's principal value of largest size. A coupling is the size of eQVzz/h, for the isotope's tabulated quadrupole moment Q (Stone, IAEA, INDC(NDS)-0833, 2021). A site's number counts its element's sites in the structure's order.", "The gradients are those of the magnetic state, whose order, uneven filling of the orbitals or slight distortion can give a site a gradient or an asymmetry that the structure's symmetry forbids. Where it makes a site's atoms differ, the largest is given. An NQR line leaves out the hyperfine field of that order, which would split it.", "The remaining notes are on the crystal's structure and ground state.", "r²SCAN can give a metal moments that are too large, or that the real one lacks, and can choose the wrong order."], "caution": "Some of these results are doubtful; see the notes after them.", "values": {"sites": {"V1": {"Vzz_1e21_V_per_m2": 0.76, "asymmetry": 0.88, "Vzz_axis": "along c", "isotope": "51V", "quadrupole_coupling_size_MHz": 0.96, "highest_NQR_line_MHz": 0.189}, "V2": {"Vzz_1e21_V_per_m2": -2.77, "asymmetry": 0.35, "Vzz_axis": "along c", "isotope": "51V", "quadrupole_coupling_size_MHz": 3.49, "highest_NQR_line_MHz": 0.738}, "V3": {"Vzz_1e21_V_per_m2": 3.5, "asymmetry": 0.2, "Vzz_axis": "along c", "isotope": "51V", "quadrupole_coupling_size_MHz": 4.4, "highest_NQR_line_MHz": 0.94}, "Ru1": {"Vzz_1e21_V_per_m2": 0.36, "asymmetry": 0.0, "isotope": "101Ru", "quadrupole_coupling_size_MHz": 3.95, "highest_NQR_line_MHz": 1.19}, "Ru2": {"Vzz_1e21_V_per_m2": 0.5, "asymmetry": 0.75, "isotope": "101Ru", "quadrupole_coupling_size_MHz": 5.56, "highest_NQR_line_MHz": 1.53}, "Si": {"Vzz_1e21_V_per_m2": -0.68, "asymmetry": 0.07}}}, "structure": {"cell": {"a": 4.172, "b": 12.523, "c": 5.987}, "sites": [["V", "2a", 0, 0, 0], ["V", "2d", 0, 0, 0.5], ["V", "4i", 0, 0.3333, 0], ["Ru", "4l", 0, 0.5, 0.2578], ["Ru", "8n", 0, 0.1694, 0.2615], ["Si", "4j", 0, 0.337, 0.5]], "relaxed_in": "r²SCAN", "starting_structure": "a calculated one from the Alexandria database"}, "ground_state": {"method": "r²SCAN", "program": "dft", "energy_above_hull_meV_per_atom": 23, "magnetic_order": "ferromagnetic"}, "notes_on_the_results": {"notes": ["By Löwdin's projections, V1's d orbitals hold 3.78 electrons, and dxy + dx²−y² − (dxz + dyz)/2 − dz² is +0.04, with z along the axis of Vzz; V2's d orbitals hold 3.81 electrons, and dxy + dx²−y² − (dxz + dyz)/2 − dz² is −0.09, with z along the axis of Vzz; V3's d orbitals hold 3.79 electrons, and dxy + dx²−y² − (dxz + dyz)/2 − dz² is +0.13, with z along the axis of Vzz. These counts move charge from anions to cations, so they compare only between sites with like neighbours, and to about 0.03 electron. A positive imbalance makes Vzz more positive, but uneven p orbitals, which aren't counted, often outweigh it.", "At Ru1, Ru2 and Si, a coarser mesh of k-points may change the gradient by up to a quarter, or by 0.04 × 10²¹ V/m² where it is small.", "Where the asymmetry is near 1, Vzz's sign and axis say little."]}, "run_times": {"this_property": ["r²SCAN single point with electric field gradients, 2 runs (12 atoms, spin-polarised): 39 s (540 k-points) and 81 s (1,200 k-points) on 16 vCPUs (AMD EPYC).", "r²SCAN single point (12 atoms, 576 k-points, spin-polarised): 57 s on 16 vCPUs (AMD EPYC).", "Together these used 47 vCPU-minutes."]}}